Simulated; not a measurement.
{"formula": "Ag2GaBO4", "space_group": "I-4", "property": "elastic stiffness", "method": {"name": "r²SCAN, from the stresses under strains of about 1% with the atoms relaxed, at 0 K", "program": "dft", "known_error": "In our tests of r²SCAN on semiconductors and insulators without moments, the bulk modulus was typically 6% from the measured one (167 crystals), and the shear modulus 4%, mostly too high (57)."}, "notes": ["The constants are the independent ones, in Voigt's notation, with x along a and y in the plane of a and b.", "The first three moduli are a polycrystal's, as Hill's means of Reuss's and Voigt's bounds, and they give the sound speeds and the Debye temperature. The hydrostatic bulk modulus is a single crystal's, in the limit of zero pressure. The minimum conductivity is Cahill's estimate of what vibrations alone would carry in the same solid fully disordered, at high temperature, and isn't the crystal's.", "An elastically stable crystal can still have unstable vibrations.", "The remaining notes are on the crystal's structure and ground state.", "r²SCAN puts Cu's and Ag's filled d levels too high, so such a compound's gap is typically 0.8 to 1.5 eV too narrow, and can close."], "values": {"bulk_modulus_GPa": 153, "shear_modulus_GPa": 33.7, "young_modulus_GPa": 94.1, "poisson_ratio": 0.4, "elastically_stable": true, "elastic_constants_GPa": {"C11": 218, "C12": 126, "C13": 134, "C33": 164, "C44": 34.7, "C66": 36.2, "C16": -2.9}, "density_g_per_cm3": 6.65, "hydrostatic_bulk_modulus_GPa": 151, "bulk_modulus_bounds_GPa": [151, 154], "shear_modulus_bounds_GPa": [32.6, 34.7], "universal_anisotropy_index": 0.34, "bulk_over_shear_modulus": 4.53, "young_moduli_along_x_y_z_GPa": [105, 105, 58.5], "linear_compressibilities_along_x_y_z_per_TPa": [1.45, 1.45, 3.73], "longitudinal_sound_speed_km_per_s": 5.45, "transverse_sound_speed_km_per_s": 2.25, "mean_sound_speed_km_per_s": 2.55, "debye_temperature_K": 338, "minimum_lattice_thermal_conductivity_W_per_m_K": 1.1}, "structure": {"cell": {"a": 4.894, "c": 7.507}, "sites": [["Ag", "2a", 0, 0, 0], ["Ag", "2c", 0, 0.5, 0.25], ["Ga", "2b", 0, 0, 0.5], ["B", "2d", 0, 0.5, 0.75], ["O", "8g", 0.1277, 0.2842, 0.6385]], "relaxed_in": "r²SCAN", "starting_structure": "a calculated one from the Alexandria database"}, "ground_state": {"method": "r²SCAN", "program": "dft", "energy_above_hull_meV_per_atom": 77, "magnetic_order": "none"}, "run_times": {"this_property": ["r²SCAN relaxation in a fixed cell for the elastic constants, 3 runs (8 atoms, 576 k-points): from 20 s (1 step) to 62 s (6 steps) on 4 vCPUs (Intel Xeon), summing to 2.2 min.", "r²SCAN relaxation in a fixed cell for the elastic constants, 2 runs (8 atoms, 576 k-points, 5 steps): 4 s each on one H100 GPU.", "r²SCAN single point for the elastic constants (8 atoms, 576 k-points): 16 s on 4 vCPUs (Intel Xeon Platinum 8488C).", "Together these used 10 vCPU-minutes and 9 s of an H100."]}}